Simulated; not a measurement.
{"formula": "UTa3O10", "space_group": "Fddd", "property": "effective masses", "method": {"name": "r²SCAN+U without spin–orbit coupling or phonons, as the bare bands' conductivity masses, averaged over each edge's carriers at 300 K", "program": "The DFT code and BoltzTraP2 26.3.1"}, "notes": ["A carrier's mass is the harmonic mean over directions.", "The distance to the next band is the least at one k-point, among the states within 0.1 eV of the edge.", "A density-of-states mass is that of one band with both spins which would hold as many carriers.", "The moments are held in their order, which a real crystal may have lost at 300 K. Another order, even of nearly the same energy, can halve or double a heavy mass.", "Values are capped at 50 mₑ. A heavier mass is only rough, and the interpolation's noise can make it far too light.", "These masses can depend strongly on the U, and with the same U two codes differed by a quarter in one of our tests. Real carriers in such a crystal may hop as small polarons, which are left out.", "In reality an actinide's 5f bands are much changed by spin–orbit coupling and by correlation, which are left out, so the figures for any edge that is made of them are only a rough guide.", "Coordinates of k are in the reciprocal axes of the conventional cell.", "The remaining notes are on the crystal's structure and ground state.", "The ground state's moments on uranium are the spins alone, without the orbital moments that spin–orbit coupling brings. The real moments on uranium, and their order, may be quite different, or they may vanish.", "In our tests on UO₂, CeO₂ and CeF₃, the gap in r²SCAN+U was about 1 to 3 eV too narrow (against the measured gaps in Chen and Kaltsoyannis, J. Phys. Chem. C 126, 11426, 2022; Lukens et al., Chemical Science, 2023; and Itoh et al., Journal of Luminescence, 2009).", "With spin–orbit coupling a gap in r²SCAN+U is usually too narrow, so it needn't be nearer the real one than the gap without.", "r²SCAN+U can choose the wrong magnetic order, or give one to a crystal that really has none."], "caution": "Some of these results are doubtful; see the notes after them.", "structure": {"origin_choice": 2, "cell": {"a": 7.437, "b": 12.886, "c": 15.805}, "sites": [["U", "8a", 0.125, 0.125, 0.125], ["Ta", "8b", 0.125, 0.125, 0.625], ["Ta", "16g", 0.125, 0.125, 0.384], ["O", "16f", 0.125, 0.3285, 0.125], ["O", "16g", 0.125, 0.125, 0.006], ["O", "16g", 0.125, 0.125, 0.501], ["O", "32h", 0.0732, 0.2737, 0.8773]], "relaxed_in": "r²SCAN+U (U = 1 eV on uranium)", "starting_structure": "a calculated one from the Open Quantum Materials Database"}, "values": {"electron_mass_mₑ": 26, "electron_masses_by_direction_mₑ": {"along a": 9.9, "along b": "over 50", "along c": "over 50"}, "electron_density_of_states_mass_mₑ": 18, "effective_density_of_conduction_states_at_300_K_per_cm3": 1.9e+21, "conduction_bottom_at": "zone-boundary point k = (0.5, 0.5, 0.5)", "distance_to_the_next_conduction_band_of_its_spin_eV": 0.0, "distance_to_the_conduction_bottom_of_the_other_spin_eV": 0.3, "hole_mass_mₑ": "over 50", "hole_masses_by_direction_mₑ": {"along b": "over 50", "along a": "over 50", "along c": "over 50"}, "hole_density_of_states_mass_mₑ": 16, "effective_density_of_valence_states_at_300_K_per_cm3": 1.7e+21, "valence_top_at": "Γ", "distance_to_the_next_valence_band_of_its_spin_eV": 0.0, "distance_to_the_valence_top_of_the_other_spin_eV": 1.21}, "ground_state": {"method": "r²SCAN+U", "program": "dft", "energy_above_hull_meV_per_atom": 0, "magnetic_order": "ferromagnetic", "kind_of_order_is_decided_in_this_method": false}, "notes_on_the_results": {"notes": ["Electrons, whose edge lies at the zone-boundary point k = (0.5, 0.5, 0.5): 9.90 mₑ along a, 81 along b and 280 along c, with a harmonic mean of 25.7. Their density-of-states mass, that of one band with both spins which would hold as many carriers as all their valleys do, is 18.1 mₑ. At the edge's own wavevector, the next band of its spin lies 0.01 eV higher. Among the states within 0.1 eV of the edge, that vertical distance falls to zero. The other spin's edge lies about 0.30 eV higher.", "Holes, whose edge lies at Γ: 55 mₑ along b, 150 along a and 230 along c, with a harmonic mean of 100. Their density-of-states mass, that of one band with both spins which would hold as many carriers as all their valleys do, is 16.5 mₑ. At the edge's own wavevector, the next band of its spin lies 0.03 eV lower. Among the states within 0.1 eV of the edge, that vertical distance falls to zero. The other spin's edge lies about 1.21 eV lower.", "HSE06 puts the conduction bottom near k = (0, 0, 0.67), so the electrons' masses may differ from these.", "HSE06 puts the valence top near k = (0, 0, 0.67), so the holes' masses may differ from these.", "The gap of these bands, 1.93 eV, is well under HSE06's, 3.26, so their edges may be other states than the real ones, or have other shapes.", "The remaining notes are on the crystal's structure and ground state.", "The magnetic order is undecided, since the lowest states are too close to rank with confidence."], "on_the_method": {"known_error": "We have no test on magnets or on bands as narrow as its electrons' and holes', whose masses depend strongly on the functional and the U, and whose real carriers often hop as small polarons."}}, "run_times": {"this_property": ["r²SCAN+U single point with band energies, 5 runs (28 atoms, 5×5×5 k-mesh, spin-polarised): from 40 s (bands at 1 k-point) to 4.5 min (bands at 320 k-points) on 16 vCPUs (Intel Xeon), summing to 10 min.", "BoltzTraP2, band interpolation and Boltzmann transport (28 atoms, 8 bands, 118 irreducible k-points): 3 s on 4 vCPUs (Intel Xeon).", "Together these used 2.8 vCPU-hours."]}}